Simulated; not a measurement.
{"formula": "LaAuIn5", "space_group": "P4/mmm", "property": "Bader charges", "method": {"name": "r²SCAN, with Bader's analysis of the density", "program": "our DFT code", "known_error": "In our tests on over 100 crystals, our DFT code's and VASP's mean charges of an element differed by 0.01 e in the median, and by about 0.3 e at most, in perchlorates, where our DFT code's match a calculation with all the electrons."}, "notes": ["Sites are numbered by element in the order of the structure's list, and are given only where an element's atoms differ by 0.05 e or more.", "A Bader charge is not an oxidation state: in a salt it's usually smaller, and in an alloy it also counts how the atoms share the space.", "Our own script averages the atoms' charges, and gives any maximum of the density on a bond between two like atoms of a non-metal or metalloid to those atoms.", "Electrons between the atoms, as in an electride, count as an atom's unless the density has a maximum there.", "The values leave out spin–orbit coupling."], "structure": {"cell": {"a": 4.836, "c": 7.662}, "sites": [["La", "1a", 0, 0, 0], ["Au", "1b", 0, 0, 0.5], ["In", "1c", 0.5, 0.5, 0], ["In", "4i", 0, 0.5, 0.2975]], "relaxed_in": "r²SCAN", "starting_structure": "a calculated one from the Alexandria database"}, "values": {"mean_charges_e": {"La": 1.27, "Au": -1.12, "In": -0.03}, "charges_of_unlike_sites_e": {"In1": -0.33, "In2": 0.05}, "mean_basin_volumes_Å3": {"La": 23.3, "Au": 26.0, "In": 26.0}}, "ground_state": {"method": "r²SCAN", "program": "our DFT code", "energy_above_hull_meV_per_atom": 28, "magnetic_order": "none"}, "run_times": {"this_property": ["Our DFT code, r²SCAN single point with Bader charges (7 atoms, 500 k-points): 20 s on 4 vCPUs (AMD EPYC)."]}}